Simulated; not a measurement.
{"formula": "Ag2AuZn2", "space_group": "C2/m", "property": "orbital make-up of the electronic states", "method": {"name": "r²SCAN, with Löwdin's projections of the states", "program": "our DFT code", "known_error": "In our tests on 61 crystals, our DFT code and VASP agreed within 0.05 eV on a centre and 1 point on a share nine times in ten, but another choice of orbitals often changes a share by 10 to 60% of itself, and typically moves a centre by 0.1 eV, or by 0.3 for an early metal's d and 0.7 for a metal's p."}, "notes": ["Our DFT code projects the states on free atoms' orbitals, made orthogonal by Löwdin's method, and our own script averages over energy, so counts and shares are approximate.", "A shell's centre is the mean energy of the middle 80% of its filled states, over all its element's atoms, and its marks are the means around their 10% and 90% points. Its count includes its share of the bonds, so a formally empty shell has one too.", "In our tests against measurement (in arXiv:1505.05245 and arXiv:2007.11150), r²SCAN put the d states of Zn and Cd 1.6 to 3.2 eV too high.", "Energies are from the Fermi level, and states are counted down to −12 eV, or −17 for Zn 3d. A shell may have gaps between its marks, so its centre is a mean and needn't be a level. Weight in a distant band can pull a mark far out, and the centre too.", "Densities of states are of both spins, and are converged to about 5%, except beside narrow peaks and in dips. Those at the Fermi level are averaged over about 0.1 eV, so beside a steep edge they take in its tail.", "These states are calculated without spin–orbit coupling, which would split Au 5d."], "caution": "Some of these results are doubtful; see the notes after them.", "structure": {"cell": {"a": 9.64, "b": 4.499, "c": 7.762, "beta": 108.14}, "sites": [["Ag", "4i", 0.049, 0, 0.3456], ["Ag", "4i", 0.1569, 0, 0.0358], ["Au", "4i", 0.2633, 0, 0.7231], ["Zn", "4i", 0.3557, 0, 0.4319], ["Zn", "4i", 0.4527, 0, 0.143]], "relaxed_in": "r²SCAN", "starting_structure": "a calculated one from the Alexandria database"}, "values": {"filled_shells": {"Ag 4d": {"electrons_per_atom": 9.9, "centre_eV": -5.1, "lower_mark_eV": -6.5, "upper_mark_eV": -3.8}, "Au 5d": {"electrons_per_atom": 9.8, "centre_eV": -4.92, "lower_mark_eV": -6.8, "upper_mark_eV": -3.6}, "Zn 3d": {"electrons_per_atom": 10.0, "centre_eV": -7.8, "lower_mark_eV": -8.1, "upper_mark_eV": -6.9}}, "states_at_the_fermi_level_per_eV_per_atom": 0.24, "mean_states_per_eV_per_atom_in_ranges_from_the_fermi_level": {"−1.5 to 0 eV": 0.26, "−0.3 to 0 eV": 0.24, "0 to 0.3 eV": 0.23, "0 to 1.5 eV": 0.23}, "shares_at_the_fermi_level_percent": {"Ag 4d": 6, "Au 5d": 5, "Zn 3d": 1, "the rest": 89}, "states_at_the_fermi_level_per_eV_per_atom_of_its_element": {"Ag 4d": 0.036, "Au 5d": 0.054, "Zn 3d": 0.005}}, "ground_state": {"method": "r²SCAN", "program": "our DFT code", "energy_above_hull_meV_per_atom": 30, "magnetic_order": "none"}, "notes_on_the_results": {"notes": ["Within 1.5 eV of the Fermi level the density of states, per eV and atom and averaged over about 0.1 eV, is highest (0.30) at −1.45 eV. Within 1.5 eV of the Fermi level it is lowest (0.21) at +1.45 eV.", "The rest of the states lies in shells that aren't named, such as most elements' outer s, or in no orbital, as between the atoms. At the Fermi level it is so large that the named shells are a poor description. Most metals' empty p shells aren't projected on, so their neighbours' counts and shares take in part of that weight."]}, "run_times": {"this_property": ["Our DFT code, r²SCAN single point with density of states (10 atoms, 405 k-points, 2,304-point k-mesh for the density of states): 42 s on 16 vCPUs (AMD EPYC)."]}}